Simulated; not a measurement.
{"formula": "ScVO4", "space_group": "I4_1/amd", "property": "point defect", "of": {"defect": "V vacancy"}, "method": {"name": "r²SCAN supercell at one k-point, searched from several starting structures in PBEsol, corrected for its size, and set against HSE06's band edges, with the energies of the states that are stable or nearly so from a larger supercell of 192 atoms", "program": "VASP 6.6.1, with our DFT code for the band edges and the permittivity, and pydefect 0.10.1 for the correction", "known_error": "This sort of defect wasn't checked systematically, but donors' levels deeper than 0.1 eV were 0.4 eV from measured ones on average, and anion vacancies' 0.6 eV; formation energies were 0.5 eV off for Schottky and Frenkel pairs, nearly all in halides, and a like calculation of neutral oxygen vacancies was 0.8 eV off; those tests had no larger supercell."}, "notes": ["Charges from +3 to −5 were calculated, in a supercell of 72 atoms whose images lie 9.6 Å apart. There, at one mean-value k-point, away from Γ, VASP relaxed 62 defect structures with PBEsol, and then, with r²SCAN, the best at each charge that the defect held. A relaxation stops, often at its first step in the second functional, once it is predicted to gain under 4 meV more in the first or 8 meV in the second, and that gain is counted. One that runs out of steps may have up to 50 meV left. The size correction (after Kumagai and Oba) uses a static permittivity of 13 to 28 by axis.", "O₂ is taken as no richer than at 1000 K and 1 bar, and all else is at 0 K.", "The remaining notes are on the crystal's structure and ground state.", "In our tests on thirteen oxides of pentavalent V, the gap in r²SCAN was from 13% narrower than the measured one to 30% wider, and more often wider."], "caution": "Some of these results are doubtful; see the notes after them.", "values": {"host_band_gap_eV": 4.16, "stable_charges": [3, 2, 1, -1, -2, -3, -5], "further_charges_may_be_stable": true, "transition_levels": [{"charges": "+3/+2", "above_valence_band_eV": 0.78, "below_conduction_band_eV": 3.39}, {"charges": "+2/+1", "above_valence_band_eV": 1.83, "below_conduction_band_eV": 2.34}, {"charges": "+1/-1", "above_valence_band_eV": 2.47, "below_conduction_band_eV": 1.69}, {"charges": "-1/-2", "above_valence_band_eV": 3.06, "below_conduction_band_eV": 1.11}, {"charges": "-2/-3", "above_valence_band_eV": 3.1, "below_conduction_band_eV": 1.06}, {"charges": "-3/-5", "above_valence_band_eV": 3.31, "below_conduction_band_eV": 0.85}], "formation_energy_with_fermi_level_at_valence_band_top_eV": {"+3": 1.05, "+2": 1.83, "+1": 3.66, "0": 6.17, "-1": 8.6, "-2": 11.65, "-3": 14.75, "-4": 18.3, "-5": 21.37}, "formation_energy_with_fermi_level_in_mid_gap_eV": 5.74, "growth_for_these_energies": {"favours_the_defect": "most", "chemical_potentials_from_elements_at_0_K_eV": {"V": -6.43}, "in_equilibrium_with": ["O₂ gas at 1000 K and 1 bar", "solid Sc₂O₃ from the Materials Project"]}, "opposite_growth": {"chemical_potentials_from_elements_at_0_K_eV": {"V": -3.08}, "in_equilibrium_with": ["solid Sc₂O₃ from the Materials Project", "solid V₄O₇ from the Materials Project"], "adds_to_formation_energy_eV": 3.35}, "unpaired_electrons": {"+3": 2, "+2": 1, "+1": 0, "-1": 0, "-2": 1, "-3": 0, "-5": 0}, "capture_of_a_carrier": {"charge_before": 2, "captures": "electron", "zero_phonon_line_eV": 2.34, "relaxation_energy_eV": null, "mean_phonon_energy_meV": null, "huang_rhys_factor": null, "classical_barrier_to_nonradiative_capture_eV": null, "emission_peak_if_radiative_eV": null, "emission_width_at_300_K_eV": null}}, "structure": {"origin_choice": 2, "cell": {"a": 6.781, "c": 6.116}, "sites": [["Sc", "4a", 0, 0.75, 0.125], ["V", "4b", 0, 0.25, 0.375], ["O", "16h", 0, 0.0571, 0.197]], "relaxed_in": "r²SCAN", "starting_structure": "a measured one from the Crystallography Open Database"}, "ground_state": {"method": "r²SCAN", "program": "our DFT code", "energy_above_hull_meV_per_atom": 0, "magnetic_order": "none"}, "notes_on_the_results": {"notes": ["Aligned by the mean electrostatic potential, HSE06's valence-band top lies 0.65 eV below r²SCAN's, and its conduction-band bottom 0.53 eV above r²SCAN's, whose gap is 2.99 eV with the supercell's settings. Unless it is said below, a deep level stays put while those edges move, so its depth changes by that edge's shift.", "With r²SCAN, VASP also relaxed the states that are stable or nearly so in a larger supercell, of 192 atoms whose images lie 13.6 Å apart, and corrected them likewise. That changed their energies by +0.21 eV at +3, +0.14 eV at +2, +0.09 eV at +1, +0.05 eV at 0, +0.04 eV at −1, −0.04 eV at −2, −0.08 eV at −3, +0.31 eV at −4 and +0.58 eV at −5. The results include those changes, while the structures, the relaxation that follows a capture and any other state's energy are the first cell's. Counting from the valence-band top, the first cell alone gave (+3/+2) at 0.85 eV; (+2/+1) at 1.88 eV; (+1/−1) at 2.49 eV; (−1/−5) at 3.06 eV. A still larger cell might move (−3/−5) by up to as much again, either way.", "The level (+1/−1) takes more than one electron at once, but there the charge 0 lies 0.04 eV higher, so near that a negative U isn't shown. The level (−3/−5) takes more than one electron at once (negative U), and there the charge −4 lies 0.24 eV higher.", "At a charge of −5, its 4 nearest O (at first 1.70 Å away) move about 0.1 Å outwards. At a charge of −3, its 4 nearest O (at first 1.70 Å away) move by up to 0.1 Å outwards and 0.3 Å inwards, and two O have formed a bond of 1.48 Å. At a charge of −2, with one unpaired electron and 60% of the atoms' spin on one O, one O atom nearby moves 1.8 Å, and then has 1 O at 1.35 Å. At a charge of −1, one O atom nearby moves 1.8 Å, into the empty site, and then has 2 O at 1.44 to 1.48 Å. At a charge of +1, one O atom nearby moves 1.6 Å, into the empty site, and then has 2 O at 1.44 Å, while one other O atom moves 1.5 Å towards the site, and 4 atoms have between them formed 3 O–O bonds of 1.44 Å.", "At a charge of +2 the defect can capture an electron from the conduction-band bottom, which frees 2.34 eV. The energy that the atoms then give to phonons is uncertain, since before they move the captured carrier may lie partly in a band, so it isn't given, and nor is what follows from it. Any error in HSE06's gap passes into these energies. The electron is taken from its band's edge, though by this method it first traps itself in this crystal, by 0.17 eV, which would lower the zero-phonon line by as much.", "At a charge of −3 or above, the vacancy's holes can bond the anions around it in many ways. So further starting structures brought those anions together, or moved one towards the empty site. The most promising new structures, if any, were also relaxed in r²SCAN, and count where it finds them clearly lower. A still lower one isn't ruled out. At a charge of −5 the correction for the cell's size is 3.3 eV. It takes the charge as a point, and hasn't been tested here at so high a charge, so what rests on that state is less sure than usual.", "With the Fermi level at the conduction-band bottom, Sc on V's site and a distant vacancy of Sc together may cost less, so there this vacancy may turn into such a pair.", "The size correction reaches 3.3 eV in the first supercell, so the energy at a charge of −4 and −5 is less sure. The charge −2 is stable by only 0.02 eV, which is within this method's error, so it may not be stable at all. Its structure at a charge of +3 and +2 isn't described here, and may differ by bonds that are broken or made. Only the nearest neighbours are listed, so longer bonds may be left out. In such a compound of V, HSE06's gap may be too wide as well as too narrow, and the levels' depths err with it. The edges' error also passes into the formation energies of charged states, and of those with a shallow or localised carrier."]}, "run_times": {"this_property": ["Our DFT code, r²SCAN single point (12 atoms, 4×4×4 k-mesh): 4 s on 4 vCPUs (Intel Xeon).", "Our DFT code, HSE06 single point (12 atoms, 32 k-points): 7 s on 16 vCPUs (AMD EPYC).", "Our DFT code, r²SCAN single point with band energies (12 atoms, 5×5×5 k-mesh, bands at 4 k-points): 4 s on 4 vCPUs (Intel Xeon).", "Our DFT code, r²SCAN DFPT Γ-point phonons, permittivity and Born charges with their ground state (12 atoms, 4×4×4 k-mesh, further k-points of its own for the field's response): 4 s on one H100 GPU.", "pydefect, finite-size charge corrections, 90 runs: 2 to 6 s each on 4 vCPUs, summing to 3.8 min.", "Its runs, timed or not, include those on the perfect crystal, and any on an element, but not those behind its hull of competing phases."]}}